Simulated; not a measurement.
{"formula": "BaGdO3", "space_group": "R-3c", "property": "orbital make-up of the electronic states", "method": {"name": "r²SCAN, with Löwdin's projections of the states", "program": "our DFT code", "known_error": "In our tests on 61 crystals, our DFT code and VASP agreed within 0.05 eV on a centre and 1 point on a share nine times in ten, but another choice of orbitals often changes a share by 10 to 60% of itself, and typically moves a centre by 0.1 eV, or by 0.3 for an early metal's d and 0.7 for a metal's p."}, "notes": ["Our DFT code projects the states on free atoms' orbitals, made orthogonal by Löwdin's method, and our own script averages over energy, so counts and shares are approximate.", "A shell's centre is the mean energy of the middle 80% of its filled states, over all its element's atoms, and its marks are the means around their 10% and 90% points. Its count includes its share of the bonds, so a formally empty shell has one too.", "What a shell has below the lowest energy that is counted, as in the 2s bands of N, O and F, is left out, so its count can be short.", "r²SCAN puts Gd's filled 4f states about 3 eV too high, and its empty ones too low.", "Energies are from the Fermi level, and states are counted down to −12 eV, or −17 for Ba 5p. A shell may have gaps between its marks, so its centre is a mean and needn't be a level. Weight in a distant band can pull a mark far out, and the centre too.", "Densities of states are of both spins, and are converged to about 5%, except beside narrow peaks and in dips. Those at the Fermi level are averaged over about 0.1 eV, so beside a steep edge they take in its tail.", "The rest of the states lies in shells that aren't named, such as most elements' outer s, or in no orbital, as between the atoms. Most metals' empty p shells aren't projected on, so their neighbours' counts and shares take in part of that weight.", "The empty d shell of Ba is projected on for the shares, and not for the counts.", "The d shells of Ba and Gd are wide enough to take in part of the neighbours' states, so their weight in the filled states and at the Fermi level can be too high.", "These states are calculated without spin–orbit coupling, which would split Ba 5p and Gd 4f.", "The remaining notes are on the crystal's structure and ground state.", "Without a U, r²SCAN can turn an insulating oxide or halide with moments into a metal.", "r²SCAN can choose the wrong magnetic order in a metal."], "values": {"filled_shells": {"Ba 5p": {"electrons_per_atom": 5.9, "centre_eV": -10.74, "lower_mark_eV": -10.9, "upper_mark_eV": -10.2}, "Gd 5d": {"electrons_per_atom": 1.4, "centre_eV": -2.25, "lower_mark_eV": -4.4, "upper_mark_eV": -1.3}, "Gd 4f": {"electrons_per_atom": 7.0, "centre_eV": -2.46, "lower_mark_eV": -2.7, "upper_mark_eV": -1.6}, "O 2p": {"electrons_per_atom": 4.9, "centre_eV": -1.56, "lower_mark_eV": -2.8, "upper_mark_eV": -0.5}}, "states_at_the_fermi_level_per_eV_per_atom": 0.28, "mean_states_per_eV_per_atom_in_ranges_from_the_fermi_level": {"−1.5 to 0 eV": 1.15, "−0.3 to 0 eV": 0.39, "0 to 0.3 eV": 0.25, "0 to 1.5 eV": 0.13}, "shares_at_the_fermi_level_percent": {"O 2p": 80, "Gd 4f": 12, "Gd 5d": 3, "Ba 5d": 1, "the rest": 5}, "states_at_the_fermi_level_per_eV_per_atom_of_its_element": {"Ba 5d": 0.01, "Gd 5d": 0.038, "Gd 4f": 0.17, "O 2p": 0.37}}, "structure": {"cell": {"a": 6.223, "c": 14.969}, "sites": [["Ba", "6a", 0, 0, 0.25], ["Gd", "6b", 0, 0, 0], ["O", "18e", 0.4358, 0, 0.25]], "relaxed_in": "r²SCAN", "starting_structure": "a calculated one from the Alexandria database"}, "ground_state": {"method": "r²SCAN", "program": "our DFT code", "energy_above_hull_meV_per_atom": 122, "magnetic_order": "ferromagnetic"}, "notes_on_the_results": {"notes": ["Within 1.5 eV of the Fermi level the density of states, per eV and atom and averaged over about 0.1 eV, is highest (1.74) at −1.20 eV. It stays above half of that from −2.88 to −0.43 eV, which reaches beyond those 1.5 eV. Within 1.5 eV of the Fermi level it is lowest (0.000) at the upper end of that range."]}, "run_times": {"this_property": ["Our DFT code, r²SCAN single point with density of states, 2 runs (10 atoms, 7×7×7 k-mesh, 13×13×13 k-mesh for the density of states, spin-polarised): 41 to 71 s each on 16 vCPUs (AMD EPYC).", "Of these, the runs added for the analysis of the shells (methods run: r²SCAN) used 11 vCPU-minutes.", "Of these, the runs added for the analysis of the Fermi level (methods run: r²SCAN) used 19 vCPU-minutes.", "A calculation may also rest on runs that weren't added for it."]}}